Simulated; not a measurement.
{"formula": "BiNpBr6", "space_group": "C2/m", "property": "Bader charges", "method": {"name": "r²SCAN+rVV10, with Bader's analysis of the density", "program": "our DFT code", "known_error": "In our tests on over 100 crystals, our DFT code's and VASP's mean charges of an element differed by 0.01 e in the median, and by about 0.3 e at most, in perchlorates, where our DFT code's match a calculation with all the electrons."}, "notes": ["A Bader charge is not an oxidation state: in a salt it's usually smaller, and in an alloy it also counts how the atoms share the space.", "Our own script averages the atoms' charges, and gives any maximum of the density on a bond between two like atoms of a non-metal or metalloid to those atoms.", "The values leave out spin–orbit coupling.", "The remaining notes are on the crystal's structure and ground state.", "A partly filled 5f shell has several states in r²SCAN, and a calculation can end in one that is up to 0.1 eV per atom above the lowest, with another gap and another ranking of the magnetic orders.", "The ground state's moments on neptunium are the spins alone, without the orbital moments that spin–orbit coupling brings. The real moments on neptunium, and their order, may be quite different, or they may vanish.", "r²SCAN puts the filled 5f levels of neptunium too high and the empty ones too low, so the real gap may be much wider than r²SCAN's, as it was by 1.5 to 2 eV in our tests of three dioxides.", "The ground state's two gaps alone don't show whether spin–orbit coupling has inverted the bands.", "With spin–orbit coupling a gap in r²SCAN+rVV10 is usually too narrow, unless the bands are inverted, so it needn't be nearer the real one than the gap without.", "r²SCAN+rVV10 can choose the wrong magnetic order, or give one to a crystal that really has none."], "caution": "The crystal's structure or ground state is in some doubt; see the notes after the results.", "structure": {"cell": {"a": 7.085, "b": 11.753, "c": 7.084, "beta": 107.7}, "sites": [["Bi", "2a", 0, 0, 0], ["Np", "2d", 0, 0.5, 0.5], ["Br", "4i", 0.2509, 0, 0.7514], ["Br", "8j", 0.2469, 0.1694, 0.249]], "relaxed_in": "r²SCAN+rVV10", "starting_structure": "a calculated one from the Alexandria database"}, "values": {"mean_charges_e": {"Bi": 1.54, "Np": 1.97, "Br": -0.58}, "mean_basin_volumes_Å3": {"Bi": 21.9, "Np": 21.9, "Br": 39.1}}, "ground_state": {"method": "r²SCAN+rVV10", "program": "our DFT code", "energy_above_hull_meV_per_atom": 77, "magnetic_order": "ferromagnetic", "kind_of_order_is_decided_in_this_method": false}, "notes_on_the_results": {"notes": ["The remaining notes are on the crystal's structure and ground state.", "The magnetic order is undecided, since the lowest states are too close to rank with confidence.", "The magnetic order is in doubt, since the runs that ranked the orders may have filled the orbitals differently."]}, "run_times": {"this_property": ["Our DFT code, r²SCAN+rVV10 single point with Bader charges (8 atoms, 160 k-points, spin-polarised): 53 s on 16 vCPUs (Intel Xeon)."]}}